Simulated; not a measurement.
{"formula": "Li2P2S6", "space_group": "C2/m", "property": "Raman spectrum", "method": {"name": "harmonic modes at Γ, from force constants, Born charges and Raman tensors by perturbation theory in r²SCAN, with Placzek's formula for a powder's areas at 532 nm and 300 K, off resonance", "program": "The DFT code, with our own scripts for the modes, their symmetries and their areas", "known_error": "In our tests on 40 insulators, half of 110 measured Raman lines were met within 1.4%, and nine in ten within 7%; the line of largest area was the one that is measured strongest in 8 of 10 crystals (whose spectra we took from memory), and no efficiency was set against a measured one."}, "notes": ["Strongest means of largest area. Widths aren't calculated, and a narrow line may stand taller.", "Only a few kinds of bond are examined in naming a mode's motion, so it may also stretch others.", "Wavevectors q are in the reciprocal axes of the conventional cell.", "The remaining notes are on the crystal's structure and ground state.", "The gap in r²SCAN is typically 20 to 30% too narrow, by our tests."], "caution": "Some of these results are doubtful; see the notes after them.", "structure": {"cell": {"a": 11.231, "b": 7.065, "c": 6.61, "beta": 125.88}, "sites": [["Li", "4g", 0, 0.2423, 0], ["P", "4i", 0.1519, 0, 0.5769], ["S", "4h", 0, 0.2205, 0.5], ["S", "4i", 0.1943, 0, 0.3226], ["S", "4i", 0.3199, 0, 0.9344]], "relaxed_in": "r²SCAN", "starting_structure": "a measured one from the Crystallography Open Database"}, "values": {"lines_allowed_by_symmetry": 15, "strongest_line_cm-1": 417, "strongest_line_percent_of_area": 41, "strongest_line_efficiency_1e-9_per_cm_per_sr": 2500, "total_efficiency_1e-9_per_cm_per_sr": 6200, "lines": [{"frequency_cm-1": 29, "symmetry": "Bg", "area_percent_of_strongest": null, "kinetic_energy_and_motion": "S 71%, Li 29%; turns P₂S₆ groups"}, {"frequency_cm-1": 98, "symmetry": "Bg", "area_percent_of_strongest": 13, "kinetic_energy_and_motion": "S 79%; turns P₂S₆ groups"}, {"frequency_cm-1": 115, "symmetry": "Ag", "area_percent_of_strongest": 15, "kinetic_energy_and_motion": "S 85%, P 15%; turns P₂S₆ groups"}, {"frequency_cm-1": 149, "symmetry": "Bg", "area_percent_of_strongest": 6, "kinetic_energy_and_motion": "Li 59%, S 39%"}, {"frequency_cm-1": 173, "symmetry": "Ag", "area_percent_of_strongest": 24, "kinetic_energy_and_motion": "S 85%; bends P₂S₆ groups"}, {"frequency_cm-1": 190, "symmetry": "Bg", "area_percent_of_strongest": 16, "kinetic_energy_and_motion": "S 93%; bends P₂S₆ groups"}, {"frequency_cm-1": 209, "symmetry": "Ag", "area_percent_of_strongest": 13, "kinetic_energy_and_motion": "S 70%, P 22%; bends P₂S₆ groups"}, {"frequency_cm-1": 223, "symmetry": "Bg", "area_percent_of_strongest": "<1", "kinetic_energy_and_motion": "Li 68%, S 18%"}, {"frequency_cm-1": 279, "symmetry": "Bg", "area_percent_of_strongest": 6, "kinetic_energy_and_motion": "S 52%, Li 30%, P 17%; bends P₂S₆ groups"}, {"frequency_cm-1": 296, "symmetry": "Ag", "area_percent_of_strongest": 2, "kinetic_energy_and_motion": "S 49%, Li 28%, P 23%; bends P₂S₆ groups"}, {"frequency_cm-1": 317, "symmetry": "Ag", "area_percent_of_strongest": 7, "kinetic_energy_and_motion": "Li 54%, S 39%"}, {"frequency_cm-1": 371, "symmetry": "Bg", "area_percent_of_strongest": 29, "kinetic_energy_and_motion": "P 52%, S 48%; stretches P–S antisymmetrically"}, {"frequency_cm-1": 417, "symmetry": "Ag", "area_percent_of_strongest": 100, "kinetic_energy_and_motion": "S 98%; stretches P–S symmetrically"}, {"frequency_cm-1": 585, "symmetry": "Ag", "area_percent_of_strongest": 10, "kinetic_energy_and_motion": "P 63%, S 36%; stretches P–S symmetrically"}, {"frequency_cm-1": 643, "symmetry": "Ag", "area_percent_of_strongest": 2, "kinetic_energy_and_motion": "P 62%, S 37%; stretches P–S antisymmetrically"}], "optical_modes_by_where_symmetry_allows_them": {"Raman": "8Ag + 7Bg", "infrared": "4Au + 8Bu"}, "mean_electronic_permittivity": 4.66}, "ground_state": {"method": "r²SCAN", "program": "dft", "energy_above_hull_meV_per_atom": 16, "magnetic_order": "none"}, "notes_on_the_results": {"notes": ["Its lines under 50 cm⁻¹ aren't counted among the strongest, in the shares or in the efficiencies. They lie close to the laser's own line, and their areas go nearly as the inverse square of an unsure frequency. As calculated, and in percent of the strongest line above 50 cm⁻¹, the area is 27 at 29 cm⁻¹.", "In the vibration at 417 cm⁻¹, with the largest move of an atom taken as 0.1 Å, the first-order changes of length include +0.03 to +0.08 Å for P–S (1.98 to 2.14 Å long, and changing most at 2.14) and −0.02 to 0.00 Å for Li–S (2.56 to 2.60 Å long, and changing most at 2.56).", "For the three strongest lines above 50 cm⁻¹, the sites with at least 15% of the kinetic energy are: S1 (75%) in the Ag line at 417 cm⁻¹; P (52%) and S1 (48%) in the Bg line at 371 cm⁻¹; S2 (48%) and S3 (35%) in the Ag line at 173 cm⁻¹. An element's sites are numbered in the structure's order.", "With a least direct gap of only 2.49 eV in r²SCAN, the Raman strengths are rough, and in our test a gap of 1.2 eV gave ZnO the wrong strongest line. They grow fast as a gap narrows, so any error in the gap shows in them, and a laser of 2.33 eV that is near the real gap, or above it, gives other strengths, by resonance.", "Its harmonic spectrum, by frozen waves, has a mode of 16i cm⁻¹ at q = (1/4, 0, 0), so the crystal may distort at 0 K, and all of this is for the undistorted structure."]}, "run_times": {"this_property": ["r²SCAN DFPT Γ-point phonons, permittivity and Born charges with their ground state (10 atoms, 4×4×4 k-mesh, further k-points of its own for the field's response): 23 s on 16 vCPUs (Intel Xeon).", "r²SCAN DFPT Γ-point phonons with their ground state (10 atoms, 288 k-points): 44 s on 16 vCPUs (Intel Xeon).", "r²SCAN DFPT Raman tensors and χ⁽²⁾ with their ground state (10 atoms, 4×4×4 k-mesh, further k-points of its own for the field's response): 80 s on 16 vCPUs (Intel Xeon).", "Together these used 39 vCPU-minutes."]}}